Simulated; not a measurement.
{"formula": "Sr4CaAu5", "space_group": "P4/mmm", "property": "Bader charges", "method": {"name": "r²SCAN, with Bader's analysis of the density", "program": "our DFT code", "known_error": "In our tests on over 100 crystals, our DFT code's and VASP's mean charges of an element differed by 0.01 e in the median, and by about 0.3 e at most, in perchlorates, where our DFT code's match a calculation with all the electrons."}, "notes": ["A Bader charge is not an oxidation state: in a salt it's usually smaller, and in an alloy it also counts how the atoms share the space.", "Our own script averages the atoms' charges, and gives any maximum of the density on a bond between two like atoms of a non-metal or metalloid to those atoms.", "Electrons between the atoms, as in an electride, count as an atom's unless the density has a maximum there.", "The values leave out spin–orbit coupling."], "structure": {"cell": {"a": 3.777, "c": 18.746}, "sites": [["Sr", "2g", 0, 0, 0.1935], ["Sr", "2g", 0, 0, 0.3979], ["Ca", "1a", 0, 0, 0], ["Au", "1d", 0.5, 0.5, 0.5], ["Au", "2h", 0.5, 0.5, 0.0864], ["Au", "2h", 0.5, 0.5, 0.2961]], "relaxed_in": "r²SCAN", "starting_structure": "a calculated one from the Alexandria database"}, "values": {"mean_charges_e": {"Sr": 1.35, "Ca": 1.4, "Au": -1.36}, "mean_basin_volumes_Å3": {"Sr": 19.4, "Ca": 13.9, "Au": 35.2}}, "ground_state": {"method": "r²SCAN", "program": "our DFT code", "energy_above_hull_meV_per_atom": 57, "magnetic_order": "none"}, "run_times": {"this_property": ["Our DFT code, r²SCAN single point with Bader charges (10 atoms, 324 k-points): 45 s on 4 vCPUs (Intel Xeon)."]}}